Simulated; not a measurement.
{"material": "amorphous SiO₂/largely crystalline HfO₂ with an oxide layer of 75% Mo and 25% Te", "family": "dipole layers between amorphous silica and largely crystalline hafnia", "design": {"dopant": "Te", "codopant": "Mo", "share": 75}, "added_cations_1e14_per_cm2": {"Mo": 5.44, "Te": 1.81}, "method": "Learned potentials made this structure. NEP89 quenched the two films, and PET-MAD relaxed them, and then, with every mass set to 25 u, melted the middle of the stack at 5000 K, held it at 3200 K for 4.5 ps, cooled it to 1400 K in 9 ps and then to 100 K, and relaxed it. r²SCAN at 500 eV (PAW, Γ point, dipole correction) then relaxed it for up to 12 steps, towards 0.12 eV/Å. Atoms tagged 0 stayed where the potentials put them, and those tagged 2 moved as one body. The undoped stacks' and crystalline oxides' values were calculated beforehand in the DFT code, with the same PAW files. A threshold shift is the vacuum step of a blank, which is the same stack with a layer of HfO₂, less this stack's.", "check_against_measurements": "This method missed its check: for six elements, differences between mean shifts were 0.32 V off, where 0.25 was allowed and predicting no change gives 0.44. That supports a large change's direction, and not its size. The other quantities are unchecked. No measured shift was compared for Mo. No measured shift was compared for Te.", "limits": "There is no silicon channel, gate metal or fixed charge, and the layer was put at the interface by hand. The potentials have no explicit long-range electrostatics. PET-MAD's energies favour large dipoles more than r²SCAN's do, so it probably exaggerates differences between layers. The slab's free faces can set its gap. The melt's height is fixed by an assumed volume for each oxide, which the added thickness mostly repeats.", "note": "This is one small glass. Its step scatters from glass to glass by 0.6 to 1.2 V, depending on the layer, so only the mean of many is a prediction. A state's shares are as the DFT code divides it among the atoms, and another division would give other shares.", "zero_of_the_shifts": "The blank only adds HfO₂ to HfO₂, which should shift nothing, yet its vacuum step lies 0.26 ± 0.05 V from that of the stack with no layer, for an unknown cause. So the zero of these shifts is unsure by about that much, and those from the blank were mostly more negative than the measured ones.", "threshold_shift_of_all_cells_V": {"mean": -0.479, "standard_error": 0.072, "cells": 123, "mean_from_the_stack_with_no_layer": -0.195}, "r2SCAN": {"vacuum_step_hafnia_less_silica_eV": -1.524, "slab_gap_eV": 2.051, "highest_filled_state_shares": {"O": 0.93, "Si": 0.07, "Hf": 0.0, "Mo": 0.0, "Te": 0.0}, "lowest_empty_state_shares": {"O": 0.37, "Si": 0.0, "Hf": 0.02, "Mo": 0.58, "Te": 0.02}, "threshold_shift_V": -0.298, "largest_force_left_eV_per_angstrom": 0.573, "dopants": {"Mo": {"effective_coordination_number": 4.06, "oxygen_bond_angstrom": 1.791, "share_of_its_oxygens_on_Si": 0.12, "share_of_its_oxygens_on_Hf": 0.48}, "Te": {"effective_coordination_number": 2.87, "oxygen_bond_angstrom": 1.908, "share_of_its_oxygens_on_Si": 0.14, "share_of_its_oxygens_on_Hf": 0.14}}, "Si_O_Si_bridges": 45, "oxygens_on_one_Si": 5, "O_O_bonds": 0}, "structure_from_the_learned_potentials": {"cell_angstrom": [10.5, 10.5, 31.0], "elements": "O O Si O O O O O O Si Si Si Si O O Si O Si O O O Si Si O O Si O O Si O O O O Si O Si Si O O Si O O O O O O O O Si O O O Si O O O O Si Si Si Si O Si Si O O O O O Si O O Hf O O Hf O Hf Hf O O O Hf Hf O O Hf O Hf O Hf O O O Hf O Hf O O O O O Hf O O O O O O O O O O O O O O O O Hf O O Hf Hf O O O Hf O O Hf Hf O O O Hf O O Hf Hf O Hf Hf Hf O O O O Mo O O O O Te O O O Mo O Mo O O Mo O O O O Te O O Mo O O Mo", "tags": "110010010100100011101110111010101001111001101001011001010110000100111010212121212121211122222212111112212222111211112111111211222211222212212122111111111111111111111111111111", "positions_angstrom": [[3.962, 2.88, 15.133], [4.508, 8.528, 10.098], [0.344, 5.976, 6.38], [9.718, 9.804, 5.568], [1.612, 2.212, 10.56], [4.152, 6.838, 8.067], [7.251, 0.693, 5.453], [8.711, 4.18, 11.518], [0.529, 8.757, 7.687], [7.291, 0.09, 11.512], [0.458, 9.596, 9.059], [3.5, 6.407, 6.64], [4.963, 5.041, 11.704], [6.832, 5.11, 6.93], [0.654, 3.058, 8.111], [5.507, 4.121, 6.798], [6.916, 10.421, 9.942], [9.36, 8.388, 11.321], [7.862, 5.524, 9.333], [6.113, 8.684, 8.072], [9.549, 2.239, 10.023], [4.015, 3.946, 9.327], [7.986, 5.512, 10.953], [4.323, 5.068, 6.183], [0.253, 8.469, 12.162], [1.595, 9.288, 11.735], [4.416, 4.597, 13.16], [5.189, 3.599, 8.306], [0.516, 2.095, 9.37], [5.562, 2.706, 5.926], [6.505, 5.48, 11.612], [8.28, 10.356, 7.656], [3.868, 10.375, 14.141], [6.818, 10.139, 8.339], [4.544, 0.043, 5.536], [1.357, 1.892, 12.146], [3.834, 3.13, 13.537], [5.342, 7.725, 12.623], [9.647, 8.987, 9.828], [5.759, 1.071, 6.09], [3.595, 9.379, 7.687], [3.987, 6.203, 11.131], [4.705, 3.748, 10.752], [9.48, 6.137, 7.31], [2.331, 2.831, 13.02], [8.721, 3.647, 7.66], [3.735, 7.748, 5.678], [1.669, 9.333, 10.108], [0.486, 8.895, 6.053], [7.843, 1.593, 11.837], [8.791, 6.868, 11.358], [1.92, 6.02, 6.858], [4.563, 8.34, 8.491], [6.032, 10.354, 12.512], [1.916, 9.595, 5.608], [2.619, 4.401, 9.003], [0.292, 7.362, 5.484], [4.174, 7.776, 11.491], [5.204, 0.658, 13.612], [8.717, 0.44, 6.184], [3.476, 9.358, 6.058], [0.119, 4.393, 5.901], [10.071, 3.192, 6.895], [9.069, 2.606, 11.522], [9.642, 1.796, 6.183], [0.574, 0.648, 8.683], [2.892, 8.46, 12.187], [1.583, 0.294, 12.353], [4.795, 2.018, 12.865], [8.234, 5.179, 7.797], [8.305, 9.419, 11.965], [5.866, 0.78, 7.686], [6.647, 5.875, 24.021], [1.294, 1.987, 15.985], [4.898, 6.988, 23.73], [7.536, 3.937, 18.521], [6.645, 4.502, 25.493], [5.225, 2.245, 21.286], [1.399, 3.211, 25.121], [3.085, 6.586, 21.979], [3.149, 4.502, 25.492], [2.795, 8.916, 18.366], [8.398, 8.462, 25.116], [1.794, 2.45, 21.538], [1.4, 9.717, 23.534], [3.764, 0.919, 16.812], [8.569, 9.885, 21.505], [8.396, 10.467, 19.597], [3.146, 5.875, 24.018], [3.147, 9.752, 25.493], [10.148, 0.628, 24.017], [10.148, 4.505, 25.493], [3.148, 2.061, 25.547], [6.648, 7.311, 25.546], [1.202, 7.327, 21.534], [1.399, 4.466, 23.537], [8.628, 3.68, 21.525], [4.654, 8.979, 20.382], [6.823, 3.069, 21.995], [3.392, 3.461, 20.89], [9.932, 1.907, 17.625], [8.396, 4.466, 23.538], [8.398, 3.211, 25.12], [10.035, 5.811, 21.921], [10.148, 2.063, 25.545], [3.147, 7.311, 25.543], [4.898, 1.74, 23.73], [10.148, 7.314, 25.544], [10.032, 0.683, 21.812], [0.958, 7.284, 16.905], [0.268, 10.135, 18.27], [8.396, 9.716, 23.533], [10.495, 3.051, 20.966], [1.591, 1.29, 19.909], [8.173, 5.031, 20.169], [3.228, 0.975, 21.897], [8.397, 6.991, 23.729], [5.722, 3.475, 19.594], [6.64, 6.199, 21.972], [3.013, 10.257, 20.044], [4.673, 6.074, 19.935], [6.621, 0.488, 21.63], [8.378, 6.828, 21.081], [6.647, 0.626, 24.02], [9.791, 8.29, 21.463], [8.734, 7.297, 19.028], [10.147, 9.754, 25.486], [1.399, 8.461, 25.117], [4.897, 9.713, 23.536], [1.399, 1.743, 23.73], [6.276, 10.07, 19.642], [9.989, 1.326, 19.52], [4.899, 4.464, 23.535], [6.648, 2.061, 25.546], [6.648, 9.752, 25.492], [4.898, 8.459, 25.119], [1.923, 9.011, 21.008], [8.397, 1.742, 23.729], [3.147, 0.626, 24.021], [3.985, 4.414, 19.117], [1.397, 6.991, 23.728], [4.948, 7.245, 21.395], [10.147, 5.877, 24.021], [4.899, 3.21, 25.119], [3.314, 6.019, 17.736], [8.54, 4.399, 14.591], [6.789, 3.155, 16.75], [6.584, 5.808, 18.005], [7.556, 7.25, 17.723], [8.421, 7.152, 16.156], [6.546, 8.671, 18.064], [2.135, 3.655, 18.232], [9.035, 4.766, 17.431], [3.469, 9.702, 15.92], [1.291, 6.604, 19.645], [4.754, 0.931, 19.768], [4.359, 3.25, 17.418], [5.547, 1.894, 16.59], [3.524, 7.476, 14.979], [2.493, 3.216, 16.512], [10.325, 2.3, 12.513], [9.352, 10.392, 15.818], [0.179, 0.448, 16.682], [1.599, 9.956, 15.759], [6.011, 1.086, 14.998], [7.099, 8.46, 20.898], [5.986, 5.996, 15.101], [9.554, 5.372, 15.69], [1.966, 4.578, 15.664], [5.876, 8.765, 15.338], [2.103, 7.228, 18.148], [6.252, 0.798, 17.745], [8.343, 2.562, 19.732], [5.221, 7.391, 14.494]]}, "structure_after_r2SCAN": {"cell_angstrom": [10.5, 10.5, 31.0], "elements": "O O Si O O O O O O Si Si Si Si O O Si O Si O O O Si Si O O Si O O Si O O O O Si O Si Si O O Si O O O O O O O O Si O O O Si O O O O Si Si Si Si O Si Si O O O O O Si O O Hf O O Hf O Hf Hf O O O Hf Hf O O Hf O Hf O Hf O O O Hf O Hf O O O O O Hf O O O O O O O O O O O O O O O O Hf O O Hf Hf O O O Hf O O Hf Hf O O O Hf O O Hf Hf O Hf Hf Hf O O O O Mo O O O O Te O O O Mo O Mo O O Mo O O O O Te O O Mo O O Mo", "tags": "110010010100100011101110111010101001111001101001011001010110000100111010212121212121211122222212111112212222111211112111111211222211222212212122111111111111111111111111111111", "positions_angstrom": [[3.92, 3.112, 15.173], [4.5, 8.57, 10.097], [0.344, 5.976, 6.38], [9.718, 9.804, 5.568], [1.624, 2.218, 10.552], [4.152, 6.838, 8.067], [7.251, 0.693, 5.453], [8.708, 4.225, 11.528], [0.529, 8.757, 7.687], [7.284, 0.149, 11.518], [0.458, 9.596, 9.059], [3.5, 6.407, 6.64], [4.944, 5.099, 11.701], [6.832, 5.11, 6.93], [0.654, 3.058, 8.111], [5.507, 4.121, 6.798], [6.894, 10.439, 9.952], [9.343, 8.432, 11.32], [7.862, 5.532, 9.333], [6.113, 8.684, 8.072], [9.56, 2.267, 10.021], [4.017, 3.961, 9.325], [7.975, 5.55, 10.951], [4.323, 5.068, 6.183], [0.235, 8.524, 12.161], [1.588, 9.327, 11.74], [4.362, 4.705, 13.156], [5.189, 3.599, 8.306], [0.524, 2.096, 9.368], [5.562, 2.706, 5.926], [6.492, 5.524, 11.611], [8.28, 10.356, 7.656], [4.036, 10.547, 14.363], [6.818, 10.139, 8.339], [4.544, 0.043, 5.536], [1.372, 1.925, 12.141], [3.828, 3.234, 13.585], [5.335, 7.825, 12.64], [9.636, 9.013, 9.825], [5.759, 1.071, 6.09], [3.595, 9.379, 7.687], [3.99, 6.272, 11.128], [4.695, 3.796, 10.761], [9.48, 6.137, 7.31], [2.359, 2.848, 13.021], [8.721, 3.647, 7.66], [3.735, 7.748, 5.678], [1.664, 9.34, 10.115], [0.486, 8.895, 6.053], [7.851, 1.647, 11.821], [8.758, 6.919, 11.352], [1.92, 6.02, 6.858], [4.563, 8.34, 8.491], [6.066, 10.478, 12.588], [1.916, 9.595, 5.608], [2.627, 4.44, 9.009], [0.292, 7.362, 5.484], [4.171, 7.839, 11.503], [5.35, 0.812, 13.754], [8.717, 0.44, 6.184], [3.476, 9.358, 6.058], [0.119, 4.393, 5.901], [10.071, 3.192, 6.895], [9.082, 2.653, 11.514], [9.642, 1.796, 6.183], [0.574, 0.648, 8.683], [2.886, 8.507, 12.212], [1.591, 0.328, 12.366], [4.88, 2.15, 13.011], [8.234, 5.179, 7.797], [8.296, 9.472, 11.967], [5.866, 0.78, 7.686], [7.291, 5.746, 24.424], [1.625, 2.252, 16.613], [5.542, 6.86, 24.133], [8.556, 3.481, 18.806], [7.29, 4.373, 25.896], [6.03, 2.074, 21.558], [2.043, 3.083, 25.524], [3.719, 6.469, 22.356], [3.793, 4.374, 25.895], [3.399, 8.958, 18.746], [9.042, 8.333, 25.52], [2.635, 2.44, 21.818], [2.045, 9.588, 23.937], [4.213, 1.126, 16.943], [9.01, 9.675, 21.893], [8.85, 10.276, 19.967], [3.791, 5.746, 24.421], [3.791, 9.623, 25.896], [10.792, 0.5, 24.42], [10.792, 4.376, 25.897], [3.792, 1.933, 25.95], [7.292, 7.182, 25.949], [1.818, 7.204, 21.912], [2.043, 4.337, 23.94], [9.328, 3.595, 21.966], [5.228, 8.779, 20.793], [7.459, 3.043, 22.389], [4.296, 3.329, 21.117], [10.205, 2.053, 18.267], [9.04, 4.338, 23.941], [9.042, 3.082, 25.523], [10.621, 5.649, 22.296], [10.792, 1.934, 25.948], [3.791, 7.182, 25.946], [5.542, 1.611, 24.133], [10.792, 7.185, 25.948], [10.554, 0.423, 22.127], [1.67, 7.263, 17.311], [0.718, 10.244, 18.639], [9.04, 9.587, 23.936], [11.215, 2.873, 21.536], [2.266, 1.217, 20.289], [8.937, 4.79, 20.42], [3.895, 0.894, 22.278], [9.041, 6.862, 24.132], [6.59, 3.103, 19.762], [7.368, 6.031, 22.362], [3.659, 10.134, 20.49], [5.504, 5.899, 20.356], [7.237, 0.342, 22.128], [9.0, 6.627, 21.292], [7.292, 0.497, 24.423], [10.338, 8.104, 21.742], [9.091, 7.085, 19.226], [10.791, 9.626, 25.889], [2.043, 8.333, 25.52], [5.542, 9.584, 23.939], [2.043, 1.614, 24.133], [6.835, 9.735, 19.801], [10.617, 1.119, 20.142], [5.543, 4.335, 23.938], [7.293, 1.932, 25.949], [7.292, 9.624, 25.895], [5.542, 8.33, 25.522], [2.484, 8.907, 21.398], [9.042, 1.613, 24.132], [3.792, 0.497, 24.424], [5.031, 4.313, 19.293], [2.042, 6.862, 24.131], [5.627, 7.077, 21.82], [10.791, 5.748, 24.424], [5.543, 3.082, 25.522], [4.101, 6.095, 18.136], [9.246, 4.324, 14.889], [7.629, 2.663, 17.134], [7.085, 5.229, 18.284], [7.863, 6.814, 17.995], [8.636, 6.929, 16.393], [6.768, 8.175, 18.357], [3.15, 3.6, 18.663], [9.673, 4.779, 17.677], [3.767, 9.862, 16.147], [1.958, 6.522, 20.011], [5.453, 0.676, 20.079], [5.18, 3.296, 17.374], [6.153, 1.718, 16.858], [3.693, 7.787, 15.159], [3.061, 3.324, 16.858], [10.343, 2.345, 12.496], [9.715, 10.717, 16.237], [0.534, 0.698, 17.14], [1.908, 10.224, 16.135], [6.271, 1.24, 15.082], [7.636, 8.238, 21.201], [6.062, 6.153, 15.119], [10.131, 5.44, 15.952], [2.336, 4.773, 16.38], [6.144, 8.915, 15.312], [2.811, 7.218, 18.554], [6.636, 0.343, 17.832], [9.002, 2.297, 20.417], [5.353, 7.582, 14.534]]}, "run_times": ["melt and quench of 2 cells with the learned potential PET-MAD, 64 runs (174 atoms): 2,649 to 7,517 s each on 4 vCPUs (AMD EPYC, Intel Xeon).", "r²SCAN relaxation, 128 runs (174 atoms): 119 to 996 s each on 16 vCPUs (AMD EPYC, Intel Xeon).", "HSE06 single point, 4 runs (174 atoms): 611 to 1,104 s each on 16 vCPUs (AMD EPYC, Intel Xeon)."]}